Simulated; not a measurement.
{"formula": "KCu2(SeO4)2(OH)2", "space_group": "C2/m", "property": "band gap", "method": {"name": "HSE06, without phonons or spin–orbit coupling", "program": "dft", "known_error": "In our tests on nine magnetic oxides of copper, HSE06's gap was always wider than the measured one, by 1.4 eV on average."}, "notes": ["Whether the gap is direct is judged in the zone of the magnetic cell, which is twice as large as the crystal's primitive cell and folds its bands.", "HSE06 can hold up moments and open a false gap in a compound of more than divalent copper that is really a metal.", "The remaining notes are on the crystal's structure and ground state.", "r²SCAN can choose the wrong magnetic order, or give one to a crystal that really has none."], "caution": "The crystal's structure or ground state is in some doubt; see the notes after the results.", "structure": {"cell": {"a": 11.873, "b": 7.095, "c": 6.764, "beta": 115.18}, "sites": [["K", "2a", 0, 0, 0], ["Cu", "4f", 0.25, 0.25, 0.5], ["H", "4i", 0.2809, 0, 0.3009], ["Se", "4i", 0.2886, 0, 0.8832], ["O", "4i", 0.1384, 0, 0.7719], ["O", "4i", 0.2425, 0, 0.4061], ["O", "4i", 0.3601, 0, 0.147], ["O", "8j", 0.1603, 0.3087, 0.2047]], "relaxed_in": "r²SCAN", "starting_structure": "a calculated one from the Alexandria database"}, "values": {"band_gap_eV": 1.53, "gap_type": "direct", "least_direct_gap_eV": 1.53, "sizes_of_the_largest_moments_within_atomic_spheres_μB": {"Cu": 0.66}}, "ground_state": {"method": "r²SCAN", "program": "dft", "energy_above_hull_meV_per_atom": 61, "band_gap_eV": 0.5, "magnetic_order": "antiferromagnetic", "kind_of_order_is_decided_in_this_method": false}, "notes_on_the_results": {"notes": ["The remaining notes are on the crystal's structure and ground state.", "The magnetic order is undecided, since the lowest states are too close to rank with confidence.", "The gap depends on the order: in r²SCAN and on the same k-points, another state, with a net moment of 1.0 μB per formula unit, has no gap.", "In its magnetic order, a distortion shifts atoms by up to 0.01 Å, which is averaged out in the structure that is given."]}, "run_times": {"this_property": ["HSE06 single point with band energies (34 atoms, 18 k-points, bands at 9 k-points, spin-polarised): 39 min on 32 vCPUs (Intel Xeon)."]}}